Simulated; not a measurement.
{"formula": "OsOCl2", "space_group": "Immm", "property": "magnetic ground state among collinear orders", "method": {"name": "r²SCAN+rVV10", "program": "dft", "known_error": "On insulators without a U in our tests, it told rightly whether a magnet has a net moment or is an antiferromagnet in 124 of 135, missed measured ordered moments by 0.4 μB on average, and gave an order to 9 of 22 that really have none. Its competing phases and elements may have used one too. Put on one zero, their energies agreed within 0.13 meV per atom in nine of ten, but about one magnetic run in fifty ended in another state."}, "notes": ["The moments are spins alone, and a site's is that within a sphere whose radius is about 0.4 of its atom's shortest bond. That holds only a third to three quarters of a 4d or 5d ion's spin.", "Without a U, the gap in r²SCAN+rVV10 of a compound with moments on an open d shell can be several times too narrow."], "caution": "Some of these results are doubtful; see the notes after them.", "structure": {"cell": {"a": 3.59, "b": 3.694, "c": 10.991}, "sites": [["Os", "2a", 0, 0, 0], ["O", "2d", 0.5, 0, 0.5], ["Cl", "4j", 0.5, 0, 0.1435]], "relaxed_in": "r²SCAN+rVV10", "starting_structure": "a calculated one from the Materials Project"}, "values": {"magnetic_order": "antiferromagnetic", "kind_of_order_is_decided_in_this_method": true, "net_moment_μB_per_formula_unit": 0.0, "site_moments_μB": {"Os": [0.39, -0.39]}, "list_of_orders": [{"order": "the ground state's order (spins opposed in all of the Os–Os pairs at 3.59 Å and all at 3.68 Å)", "energy_meV_per_magnetic_atom": -24}, {"order": "spins opposed in none of the Os–Os pairs at 3.59 Å and all at 3.68 Å", "energy_meV_per_magnetic_atom": -10.6}, {"order": "no moments", "energy_meV_per_magnetic_atom": 0}]}, "ground_state": {"method": "r²SCAN+rVV10", "program": "dft", "energy_above_hull_meV_per_atom": 0}, "notes_on_the_results": {"notes": ["By their coarse meshes of k-points, the list's energies can be several meV off.", "Spins are opposed in all of the Os–Os pairs at 3.59 Å and in all at 3.69 Å. The spins form alternating (110) layers, 2.6 Å apart. The pairs that O bridges at over 140° are Os–O–Os at 3.69 Å (180°), all opposed.", "This is the lowest state found from eight collinear starts. The list's distances and energies, per Os, are from rougher runs with fewer k-points, on the structure relaxed from parallel spins. With the two compared states relaxed and with the full k-points, this state lies 34 meV per Os below the state without moments. In the list, the state at 0 is a metal.", "Its bands and formation energy have no values with spin–orbit coupling, since the further runs for that didn't find the crystal's gap again, even without the coupling.", "The sizes of their spin moments in μB with the coupling, and in brackets without it, are: Os 0.36 (0.37).", "The ground state leaves out spin–orbit coupling, which is strong on Os, and can change or remove the moments, and with them the order and any gap.", "By the formula's charges, its Os has four 5d electrons, and in an octahedron spin–orbit coupling usually leaves such an ion with no moment (J = 0). So the real crystal may well have no moments on Os, and no order of them. In our tests K₂OsBr₆ and Ba₂YIrO₆ kept their moments even with the coupling, though both are really non-magnetic (Warzanowski et al., doi:10.1103/PhysRevB.108.125120, 2023; and Hammerath et al., arXiv:1707.06027, 2017)."]}}